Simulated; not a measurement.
{"formula": "Rb3Ce2InSe6", "space_group": "C2/m", "property": "refractive index and optical absorption", "method": {"name": "r²SCAN+rVV10 by independent particles, moved to HSE06's gap, without excitons, local fields, phonons or spin–orbit coupling", "program": "dft", "known_error": "We have no test on magnets, and in our tests on 54 other crystals with direct gaps over 1.2 eV, it missed the refractive index measured below the gap by 3% on average."}, "notes": ["Spin–orbit coupling, which is left out, splits a partly filled f shell, and may change the gap and this spectrum markedly.", "The onsets share the error of HSE06's gap. We have no test on such magnets, and in our tests on 44 magnetic insulators of 3d metals HSE06 missed the measured gap by 0.7 eV on average.", "The remaining notes are on the crystal's structure and ground state.", "r²SCAN leaves the 4f electron of trivalent Ce at the Fermi level, which can make an insulator a metal. A partly filled 4f shell has several states in r²SCAN, and a calculation can end in one that is up to 0.1 eV per atom above the lowest.", "Beside the open 4f shell of trivalent Ce, Eu or Yb, the gap in r²SCAN+rVV10 usually opens at the 4f levels, and was 4 to 8 times too narrow in our tests on five oxides.", "r²SCAN+rVV10 can choose the wrong magnetic order, or give one to a crystal that really has none."], "caution": "Some of these results are doubtful; see the notes after them.", "structure": {"cell": {"a": 7.425, "b": 12.867, "c": 8.299, "beta": 107.43}, "sites": [["Rb", "2a", 0, 0, 0], ["Rb", "4g", 0, 0.3299, 0], ["Ce", "4h", 0, 0.1663, 0.5], ["In", "2d", 0, 0.5, 0.5], ["Se", "4i", 0.2499, 0, 0.7009], ["Se", "8j", 0.2251, 0.3413, 0.6993]], "relaxed_in": "r²SCAN+rVV10", "starting_structure": "a calculated one from the Alexandria database"}, "values": {"refractive_index_at_long_wavelengths": 2.14, "electronic_permittivity": 4.58, "refractive_index_at_589_nm": 2.23, "refractive_index_at_589_nm_by_polarisation": {"perpendicular to the ab plane": 2.13, "along a": 2.27, "along b": 2.27}, "birefringence_at_long_wavelengths": 0.113, "birefringence_at_589_nm": 0.146, "abbe_number": null, "onset_of_direct_absorption_at_1_per_μm_eV": 3.93, "onset_above_band_gap_eV": 1.65, "onset_of_direct_absorption_at_10_per_μm_eV": 4.16, "direct_absorption_at_589_nm_per_μm": 0, "efficiency_of_an_ideal_solar_cell_0.5_μm_thick_by_direct_absorption_percent": 4.6}, "ground_state": {"method": "r²SCAN+rVV10", "program": "dft", "energy_above_hull_meV_per_atom": 61, "magnetic_order": "ferromagnetic", "kind_of_order_is_decided_in_this_method": false}, "notes_on_the_results": {"notes": ["Every transition is moved up by 2.01 eV, which makes the least direct gap 2.34 eV, as in HSE06. The band gap in HSE06 is 2.29 eV, and without a phonon or the flip of a spin nothing is absorbed between the two.", "The transition across r²SCAN+rVV10's least direct gap, at Γ, is forbidden or nearly so: its Kane energy 2|p|²/m is under 0.01 eV. The first transition at that point whose mean Kane energy is 1 eV or more lies 1.61 eV higher.", "Direct absorption that is under 1 per μm, but can still matter in a thick piece, begins at the least direct gap of 2.34 eV.", "Some polarisation reaches 1 per μm at 2.39 eV, and each has done so by 3.71 eV. But they don't all reach it at once until 4.14 eV.", "Up to 9 eV, the mean ε₂, smoothed by 0.1 eV, has peaks of 3.8 at 4.4 eV, 6.6 at 6.2 eV and 7.9 at 8.1 eV.", "The mean index rises by 0.0564 from 656 to 486 nm, for an Abbe number of 21.8, which doesn't count, since the crystal absorbs at or near those wavelengths.", "Sunlight (AM1.5G) offers 9.2 mA/cm² above the band gap of 2.29 eV, of which a film 500 nm thick on a mirror, with no reflection at its front, absorbs 2.5 by direct transitions. With only the radiative loss of a perfect absorber with that gap, a film's efficiency would be 4.6%. That is as uncertain as the absorption near the edge.", "The shift exceeds the gap that it corrects, so the strength of the absorption near the edge is uncertain. Where that absorption is strong, the index is uncertain too, even at long wavelengths. In a magnet one shift for all transitions is crude, and those within an ion's own shell, which colour many such crystals, are missing. r²SCAN+rVV10 misplaces the f levels of Ce, so the transitions from or to them are unreliable.", "The remaining notes are on the crystal's structure and ground state.", "The magnetic order is undecided, since the lowest states are too close to rank with confidence."]}, "run_times": {"this_property": ["HSE06 single point with band energies (12 atoms, 3×3×3 k-mesh, bands at 7 k-points, spin-polarised): 8.0 min on 16 vCPUs (Intel Xeon).", "r²SCAN+rVV10 single point with independent-particle optics, 2 runs (12 atoms, 120 k-points, spin-polarised): 3.2 min (1 k-point for the optics, 41 empty bands) and 21 min (90 empty bands, k·p interpolation between the k-points) on 16 vCPUs (Intel Xeon).", "Together these used 8.6 vCPU-hours."]}}